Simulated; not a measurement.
{"formula": "TiGeO3", "space_group": "I4/m", "property": "band gap under pressure", "method": {"name": "r²SCAN+U+rVV10 (U = 1.4 eV on Ti), from cells of slightly less and more volume with the shape and atoms relaxed, at 0 K", "program": "dft", "known_error": "In our tests of r²SCAN on nine mostly stiff crystals without moments, the gap's dE/d ln V was on average 1.0 eV from the measured one and its dE/dP 7 meV per GPa, though a soft crystal's error per GPa can be many times that."}, "notes": ["Its molecules, chains or layers are only weakly bound to one another, so the modulus, and any slope per GPa, is rough.", "The remaining notes are on the crystal's structure and ground state.", "In our tests on oxides, the gap in r²SCAN with a U missed measured ones by 0.5 eV on average, and was about as often too wide as too narrow."], "caution": "Some of these results are doubtful; see the notes after them.", "values": {"gap_slope_with_pressure_meV_per_GPa": -73.0, "gap_slope_with_log_volume_eV": 2.82, "least_direct_gap_slope_with_log_volume_eV": 2.82, "hydrostatic_bulk_modulus_GPa": 38.6}, "structure": {"cell": {"a": 12.173, "c": 3.691}, "sites": [["Ti", "8h", 0.0351, 0.3535, 0], ["Ge", "8h", 0.3118, 0.3607, 0], ["O", "8h", 0.0547, 0.763, 0], ["O", "8h", 0.1048, 0.5259, 0], ["O", "8h", 0.1744, 0.2959, 0]], "relaxed_in": "r²SCAN+U+rVV10 (U = 1.4 eV on Ti)", "starting_structure": "a guess, made by putting other elements into another crystal's structure, and relaxing or resizing it with learned potentials"}, "ground_state": {"method": "r²SCAN+U+rVV10", "program": "dft", "energy_above_hull_meV_per_atom": 195, "band_gap_eV": 2.01, "magnetic_order": "none"}, "notes_on_the_results": {"notes": ["With 2% less and more volume (steps of 0.02 in ln V), and the shape and atoms relaxed, the pressure changes by +0.84 and −0.70 GPa, which is a bulk modulus of 38.6 GPa. Each 1% of volume changes a by 0.51% and c by −0.01%.", "The r²SCAN+U+rVV10 gap changes by −54 meV when squeezed and by +59 meV when stretched, so dE/d ln V is 2.82 eV and dE/dP is −73.0 meV per GPa.", "The gap stays direct, so the least direct gap has nearly the same slope.", "A small strain leads to a lower energy, so the structure may be unstable, and these results are for it with its symmetry kept.", "The remaining notes are on the crystal's structure and ground state.", "Another structure of this formula, one from the Materials Project in space group R-3, lies 76 meV per atom below the crystal."]}, "run_times": {"this_property": ["r²SCAN+U+rVV10 relaxation in a fixed cell, 5 runs (20 atoms, 135 k-points): from 7 s (1 step) to 23 s (7 steps) on 16 vCPUs (AMD EPYC), summing to 73 s.", "r²SCAN+U+rVV10 single point with band energies, 3 runs (20 atoms, 135 k-points, bands at 42 k-points): 10 to 23 s each on 16 vCPUs (Intel Xeon), summing to 50 s.", "Together these used 33 vCPU-minutes."]}}